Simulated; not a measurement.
{"formula": "K2PbO3", "space_group": "P6_3/mcm", "property": "relaxed structure and formation energy", "method": {"name": "r²SCAN", "program": "dft", "known_error": "On oxides and halides in our tests, it missed measured formation enthalpies by 0.07 eV per atom and volumes by 1% on average. Its competing phases and elements may have used any of our builds. Put on one zero, their energies agreed within 0.13 meV per atom in nine of ten, but about one magnetic run in fifty ended in another state."}, "notes": ["The values with spin–orbit coupling rest on a further run, with no atom moved. All the others leave it out. In our tests on four compounds of Pb, formation energies lay 0.12 eV per atom below measured enthalpies on average without the coupling, and 0.03 below with it.", "The hull is built from a list of measured and predicted phases of these elements, in the same method. Most of those were relaxed by a learned potential and then loosely by DFT, which in a few left the potential's cell as it was.", "Without spin–orbit coupling, which lowers free atoms of Tl, Pb, Bi and Po, the cohesive energy is too high.", "A label such as K1 counts that element's sites, in the structure's order.", "The measured crystal that matches it was made under high pressure, and may be only metastable at normal pressure.", "The formation energy is relative to bcc K, fcc Pb and O₂ molecules.", "The gap in r²SCAN is typically 20 to 30% too narrow, by our tests."], "structure": {"cell": {"a": 6.014, "c": 12.405}, "sites": [["K", "2b", 0, 0, 0], ["K", "6g", 0.3113, 0, 0.25], ["Pb", "4d", "1/3", "2/3", 0], ["O", "12k", 0.3867, 0, 0.6001]], "relaxed_in": "r²SCAN", "before_relaxation": {"source": "a measured one from the Crystallography Open Database", "space_group": "P6_3/mcm", "cell": {"a": 5.958, "c": 12.39}, "sites": [["K", "2b", 0, 0, 0], ["K", "6g", 0.27, 0, 0.25], ["Pb", "4d", "1/3", "2/3", 0], ["O", "12k", 0.415, 0, 0.598]]}}, "values": {"formation_energy_eV_per_atom": -1.402, "energy_above_hull_meV_per_atom": 0, "cohesive_energy_eV_per_atom": 3.58, "band_gap_eV": 1.69, "gap_is_direct": false, "least_direct_gap_eV": 1.79, "density_g_per_cm3": 5.7, "volume_Å3_per_atom": 16.19, "magnetic_order": "none", "formation_energy_with_spin_orbit_eV_per_atom": -1.361, "band_gap_with_spin_orbit_eV": 1.7, "least_direct_gap_with_spin_orbit_eV": 1.79, "dimensions_of_bonding": 3, "is_polar": false, "nearest_neighbours_Å": {"Pb–O": 2.24, "K–O": 2.6}, "neighbours": {"K1": "6 O at 2.64 Å [KO₆ octahedron, angles 80 to 100°]", "K2": "6 O (2 at 2.60 and 4 at 2.83 Å) [distorted KO₆ trigonal prism]", "Pb": "6 O at 2.24 Å [PbO₆ octahedron, angles 78 to 99°]", "O": "2 Pb at 2.24 Å (102° apart) and 4 K (1 at 2.60, 1 at 2.64 and 2 at 2.83 Å)"}, "shortest_distances_of_other_pairs_Å": {"K–K": 3.24, "K–Pb": 3.47, "Pb–Pb": 3.47}, "lowest_mixture_of_other_formulas": [{"formula": "K4PbO4", "space_group": "P-1", "share_of_atoms": 0.6, "formation_energy_eV_per_atom": -1.406, "structure_is_from": "the Materials Project"}, {"formula": "K2Pb3O7", "space_group": "Pnma", "share_of_atoms": 0.4, "formation_energy_eV_per_atom": -1.245, "structure_is_by_analogy": true}], "energy_above_that_mixture_meV_per_atom": -60}, "measured": ["Measured at an unlisted temperature: a = 5.958 Å and c = 12.390 Å (Delmas et al., Journal of Solid State Chemistry 19, 87, 1976; COD 1527292). That crystal was made under high pressure. The relaxed volume is 2.0% larger. In the measured cell, the relaxed fractional coordinates put every atom within 0.25 Å of its measured place. One K atom's 2 nearest K in the measured crystal lie at a mean of 2.79 Å, and in the relaxed one the same atoms lie at a mean of 3.24 Å. One K atom's 6 nearest O in the measured crystal lie at a mean of 2.75 Å, and in the relaxed one the same atoms lie at a mean of 2.64 Å. Either the calculation or the measurement may be at fault, since published coordinates are often much less sure than the cell.", "Measured: volume 15.87 Å³/atom (diffraction)."], "notes_on_the_results": {"notes": ["DFT reaches this structure both by itself and after a learned potential has taken the relaxation's first steps. No distortion of lower symmetry was looked for, except any that an order of spins or orbitals brings, so the crystal may be unstable against one.", "Through its 6 O, Pb shares edges with 3 Pb. That count leaves out K.", "Learned potentials relaxed some other structures of this formula and put them higher, and DFT didn't calculate them, so one may still be lower. The nearest are in space groups Pnma and Cmc2_1, and are estimated to lie about 30 and 30 meV per atom higher.", "The relaxed crystal is itself among the listed phases, one from the Materials Project, and the Materials Project or the COD lists a sample in its space group.", "No moments survive from a start with parallel spins.", "The band gap is indirect, from M to Γ. The least direct gap lies at Γ."]}, "run_times": {"relaxation_and_ground_state": ["r²SCAN single point, 4 runs (24 atoms): from 14 s (32 k-points) to 27 s (32 k-points, spin-polarised) on 4 vCPUs (AMD EPYC), summing to 78 s.", "r²SCAN relaxation, 2 runs (24 atoms, 32 k-points): 20 s (5 steps) and 25 s (7 steps) on 4 vCPUs (AMD EPYC).", "r²SCAN single point with band energies (24 atoms, 32 k-points, bands at 39 k-points): 10 s on 16 vCPUs (AMD EPYC).", "r²SCAN single point with band energies (24 atoms, 32 k-points, bands at 18 k-points): 21 s on 4 vCPUs (AMD EPYC).", "r²SCAN+SOC single point with band energies (24 atoms, 32 k-points, bands at 7 k-points): 18 s on 16 vCPUs (AMD EPYC).", "Together these used 17 vCPU-minutes."]}}